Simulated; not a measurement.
{"film": "amorphous La₂Hf₂O₇", "guest": "Hf", "method": "Plane-wave PAW DFT in our DFT code, at Γ, in fixed periodic cells with one added atom of the guest. Many starts were proposed by a learned potential, and r²SCAN found every structure here, with a cutoff of 330 eV, coarse grids and a held total spin. Energies are single points at those structures, with a free spin and the program's search for lower electronic states, in r²SCAN, r²SCAN+rVV10 and PBEsol at 570 eV, and in HSE06 and DD-PBE0 at 510 eV. (The cutoffs are smooth, and the program's warnings quote their upper ends, 10% higher.) Another method may prefer another site, spin or path than r²SCAN's. DD-PBE0 is PBE0 with 1/ε∞ of exact exchange, here 0.24. A full shell with a wide gap was tested for a magnetic state only in r²SCAN. There is no spin–orbit coupling, and no thermal or zero-point term. A cell's highest filled and lowest empty Kohn–Sham levels are given where they lie at the guest, shifted for its images, which can put them outside the gap.", "cells": "The film is modelled by 6 periodic cells, with no surface, which were chosen from 8 for a low energy and a wide gap. First the learned potential PET-MAD-S 1.6 quenched them from the melt at a median rate of about 80 K/ps, with springs to keep hot anions from pairing. r²SCAN, in an earlier build of our DFT code, then aged each by keeping whichever of over 100 local disturbances lowered it, and r²SCAN+rVV10 relaxed it to zero stress. This record uses 2 of them.", "check_against_measurements": "We found no measured energy of solution or charge level to check these against. Ten ions' bonds in silica, two silicate glasses and As₂Se₃ were a mean of 3.7% from those in X-ray absorption, and mostly too long, which missed our mark of 3%. The measured ions have compensating charges nearby, which these lack, and six are in a glass of another composition.", "known_errors": "Cells scatter by a median 0.14 eV, and in 10 trials another seed's first search moved the stablest energy by a mean of 0.15 eV (each about 6% of a typical one), and at worst by 0.65 eV. In cells four times as large, 9 energies at charge +1 moved by a mean of 0.02 eV (about 1%), 16 at +2 by 0.10 eV (2%), and 10 at higher charges by 0.25 eV (5%), and at worst by 0.53 eV. About a tenth of charged sites have a potential that is centred away from the guest, and can be further off. VASP's r²SCAN, at the same structures, differed from 21 energies of solution by a mean of 0.04 eV (1.5%). A search twice as hard found a site over 0.1 eV lower for 16 of 81 charges, and ended that much higher for 3. Real films have rarer and deeper sites, and other defects, than a few small cells do, and their density may differ.", "film_alone": {"atoms_in_a_cell": {"Hf": 20, "La": 20, "O": 70}, "density_g_per_cm3": 7.73, "r²SCAN_permittivity_at_Γ_as_a_median_of_three_cells": {"static": 21.91, "optical": 4.13}, "gap_at_Γ_eV": {"r²SCAN": 4.1, "r²SCAN+rVV10": 4.03, "PBEsol": 3.6, "HSE06": 5.19, "DD-PBE0": 5.84}}, "definitions": "An energy of solution is that of moving one atom from its own crystal (hcp Hf, relaxed in each semilocal method on a dense mesh), or from the vacuum, to the lowest site found in a cell. Any electrons go to or from the middle of that method's gap. A real contact sets another Fermi level, and each eV higher adds the charge × 1 eV, so a negative energy needn't mean that the metal dissolves. A charge is the whole cell's, and needn't be the guest's oxidation state. Its images are corrected by Kumagai and Oba's scheme. Charges from 0 to +4 were tried. A learned potential relaxed over 100 starts in a cell, in its voids and its bonds, and at each charge r²SCAN relaxed the lowest few and some others. In cell 1 r²SCAN also started from low sites found there for Mo and Ru. In cell 2 r²SCAN also started from low sites found there for Mo and Ru. The guest replaces no atom, so a slow reaction with the film could end lower. A charge has values only if r²SCAN leaves no loose electron, hole or spin in the film in at least half of the cells, though the film's own bonds may take up or give a pair of electrons. A level under 0 or over the gap lies in a band. Two of the film's atoms count as bonded up to 0.33 Å over their covalent radii's sum, unless both are Si, Ge, B or P and they share two or more N, O or C neighbours. A bond is listed as broken or made only if their distance also changes by over 0.5 Å, and a metal's contacts with metals, Si or Ge aren't listed.", "stablest_charge_at_mid-gap": {"r²SCAN": "+4", "r²SCAN+rVV10": "+4", "PBEsol": "+4", "HSE06": "+4", "DD-PBE0": "+4"}, "its_mean_energy_of_solution_eV": {"from_its_crystal": {"r²SCAN": -4.22, "r²SCAN+rVV10": -4.55, "PBEsol": -4.01}, "from_the_free_atom": {"r²SCAN": -10.58, "r²SCAN+rVV10": -11.24, "PBEsol": -11.07, "HSE06": -10.91, "DD-PBE0": -10.94}}, "references'_moments_μB": {"the_free_atom": 2.0}, "methods_agree_on": {"the_sign_from_its_crystal": true, "the_sign_from_the_free_atom": true}, "by_charge": {"+4": {"mean_from_its_crystal_eV": {"r²SCAN": -4.22, "r²SCAN+rVV10": -4.55, "PBEsol": -4.01}, "mean_from_the_free_atom_eV": {"r²SCAN": -10.58, "r²SCAN+rVV10": -11.24, "PBEsol": -11.07, "HSE06": -10.91, "DD-PBE0": -10.94}, "r²SCAN_lowest_sites": {"cell 1": {"from_its_crystal_eV": -4.39, "charge_correction_in_that_eV": 1.05, "film's_bonds_changed": {"broken": {"Hf–O": 5, "La–O": 6}, "made": {"Hf–O": 5, "La–O": 4}}, "neighbours_Å": "O 2.03, O 2.04, O 2.04, O 2.05, O 2.17, O 2.18", "guest's_Bader_charge_e": 2.65, "cell's_moment_μB": 0, "atoms_within_3.6_Å_of_the_guest_xyz": "O 1.03 -1.73 0.25; O -1.38 -0.38 -1.45; O -1.48 -0.60 1.27; O 0.80 1.40 -1.27; O 1.39 0.41 1.62; O -1.04 1.76 0.76; Hf -2.90 -0.99 -0.25; La 1.10 2.73 1.16; Hf 2.84 -0.93 1.10; O 3.08 -0.28 -0.82; Hf -1.88 1.06 2.58; O -2.05 -2.92 0.19; La -0.59 1.13 -3.35"}, "cell 2": {"from_its_crystal_eV": -4.04, "charge_correction_in_that_eV": 1.02, "film's_bonds_changed": {"broken": {"Hf–O": 1, "La–O": 23}, "made": {"Hf–O": 2, "La–O": 20}}, "neighbours_Å": "O 1.94, O 1.97, O 2.00, O 2.12, O 2.19, O 2.69", "guest's_Bader_charge_e": 2.59, "cell's_moment_μB": 0, "atoms_within_3.6_Å_of_the_guest_xyz": "O 0.76 0.17 1.78; O -1.50 -1.23 0.34; O -1.23 1.56 -0.23; O 1.04 -1.43 -1.18; O 1.16 1.32 -1.31; O -1.05 -0.21 -2.46; Hf -0.68 1.92 -2.31; O 3.13 -0.68 0.06; Hf 2.61 -0.05 -1.92; Hf 2.21 -2.57 0.07; Hf -2.53 -0.97 2.20; La -0.73 -2.82 -2.05"}}}}, "charges_with_no_value": {"0": "In r²SCAN an electron lies in the film, away from the guest, in most or all of the cells.", "+1": "In r²SCAN an electron lies in the film, away from the guest, in most or all of the cells.", "+2": "In r²SCAN an electron lies in the film, away from the guest, in most or all of the cells.", "+3": "In r²SCAN an electron lies in the film, away from the guest, in most or all of the cells."}, "run_times": ["the guest's starting places, by geometry alone, 2 runs: 5 s each on 4 vCPUs (AMD EPYC 9755).", "relaxations with a learned potential, and not DFT, 20 runs (111 atoms): 3 to 14 s each on one shared H100.", "relaxations at each charge, in r²SCAN at the searches' cutoff, in our DFT code, 2 runs (111 atoms): 101 to 114 s each on one H100.", "relaxations at each charge, in r²SCAN at the searches' cutoff, in our DFT code, 6 runs (111 atoms): 255 to 744 s each on 4 vCPUs (AMD EPYC 9755).", "single points in r²SCAN, then r²SCAN+rVV10, then PBEsol, with the search for lower states, in our DFT code, 6 runs (110 to 111 atoms): 234 to 794 s each on 8 vCPUs (AMD EPYC 9755, Intel Xeon).", "single points in HSE06, then DD-PBE0, with the search for lower states, in our DFT code, 6 runs (110 to 111 atoms): 18 to 37 s each on one H100.", "relaxations of the film with the guest taken out, in r²SCAN at the searches' cutoff, in our DFT code, 3 runs (110 atoms): 625 to 861 s each on 4 vCPUs (AMD EPYC 9755).", "single points in r²SCAN, with the search for lower states, in our DFT code, 3 runs (110 atoms): 282 to 413 s each on 8 vCPUs (AMD EPYC 9755).", "the free atom in r²SCAN, in our DFT code (1 atoms): 132 s on 8 vCPUs (AMD EPYC).", "the free atom in r²SCAN+rVV10, in our DFT code (1 atoms): 177 s on 8 vCPUs (AMD EPYC).", "the free atom in PBEsol, in our DFT code (1 atoms): 54 s on 8 vCPUs (AMD EPYC).", "the free atom in HSE06, in our DFT code (1 atoms): 108 s on 8 vCPUs (AMD EPYC).", "the free atom in DD-PBE0, in our DFT code (1 atoms): 217 s on 8 vCPUs (Intel Xeon).", "the guest's own crystal, relaxed in r²SCAN, in our DFT code (2 atoms): 23 s on 8 vCPUs (AMD EPYC).", "the guest's own crystal, relaxed in r²SCAN+rVV10, in our DFT code (2 atoms): 26 s on 8 vCPUs (AMD EPYC).", "the guest's own crystal, relaxed in PBEsol, in our DFT code (2 atoms): 13 s on 8 vCPUs (AMD EPYC)."]}